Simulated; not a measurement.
{"formula": "YCl2F", "space_group": "Immm", "property": "refractive index and optical absorption", "method": {"name": "r²SCAN+rVV10 by independent particles, moved to HSE06's gap, without excitons, local fields, phonons or spin–orbit coupling", "program": "dft", "known_error": "In our tests on 54 crystals with direct gaps over 1.2 eV, it missed the refractive index measured below the gap by 3% on average, while Abbe numbers were about a quarter too high, and absorption near the edge was often only half the measured."}, "notes": ["Local fields would lower the index and the absorption most for light polarised perpendicular to its layers. In our tests on four layered semiconductors, that index less the one within the layers was 0.2 to 0.6 too high, so a large birefringence may be half the real one, and a small one many times too small or of the wrong sign.", "The onsets rest on HSE06's gap, which is too narrow in such halides, and leave out excitons, which lower a real edge and so take back part of that error. In our tests on five, that gap lay from 1.5 eV under the measured edge of absorption to 0.3 above it.", "Coordinates of k are in the reciprocal axes of the conventional cell.", "The remaining notes are on the crystal's structure and ground state.", "The gap of a halide in r²SCAN+rVV10 is typically 25 to 35% too narrow, by our tests."], "caution": "The crystal's structure or ground state is in some doubt; see the notes after the results.", "structure": {"cell": {"a": 3.998, "b": 4.311, "c": 11.305}, "sites": [["Y", "2a", 0, 0, 0], ["Cl", "4j", 0.5, 0, 0.1548], ["F", "2d", 0.5, 0, 0.5]], "relaxed_in": "r²SCAN+rVV10", "starting_structure": "a calculated one from the Alexandria database"}, "values": {"refractive_index_at_long_wavelengths": 1.68, "electronic_permittivity": 2.84, "refractive_index_at_589_nm": 1.71, "refractive_index_at_589_nm_by_polarisation": {"along a": 1.78, "along b": 1.61, "along c": 1.72}, "birefringence_at_long_wavelengths": 0.158, "birefringence_at_589_nm": 0.172, "abbe_number": 44, "onset_of_direct_absorption_at_1_per_μm_eV": 6.09, "onset_above_band_gap_eV": 0.4, "onset_of_direct_absorption_at_10_per_μm_eV": 6.61, "direct_absorption_at_589_nm_per_μm": 0, "efficiency_of_an_ideal_solar_cell_0.5_μm_thick_by_direct_absorption_percent": 0.0}, "ground_state": {"method": "r²SCAN+rVV10", "program": "dft", "energy_above_hull_meV_per_atom": 57, "magnetic_order": "none"}, "notes_on_the_results": {"notes": ["Every transition is moved up by 0.94 eV, which makes the least direct gap 5.86 eV, as in HSE06. The band gap in HSE06 is 5.69 eV, and without phonons nothing is absorbed between the two.", "The transition across r²SCAN+rVV10's least direct gap, at the zone-boundary point k = (0, 0, 1), is forbidden or nearly so: its Kane energy 2|p|²/m is under 0.01 eV. The first transition at that point whose mean Kane energy is 1 eV or more lies 0.76 eV higher.", "Some polarisation reaches 1 per μm at 5.96 eV, and at 7.16 eV all of them do, a spread of 1.20 eV. By axis, it is first reached at 6.44 eV along a, 7.16 eV along b and 5.96 eV along c.", "Up to 13 eV, the mean ε₂, smoothed by 0.1 eV, has 5 peaks, of which the lowest in energy and the most prominent are 2.8 at 8.2 eV, 4.3 at 8.9 eV, 4.3 at 9.7 eV and 2.8 at 12.6 eV.", "The remaining notes are on the crystal's structure and ground state.", "Another structure of this formula, one built by analogy with a form of TbCl₂F, in space group C2/c, lies 53 meV per atom below the crystal."]}, "run_times": {"this_property": ["HSE06 single point with band energies (4 atoms, 64 k-points, bands at 10 k-points): 11 s on 16 vCPUs (Intel Xeon).", "r²SCAN+rVV10 single point with independent-particle optics (4 atoms, 200 k-points, 100-point k-mesh for the optics, 40 bands, k·p interpolation between the k-points): 30 s on 4 vCPUs (Intel Xeon).", "r²SCAN+rVV10 single point with independent-particle optics (4 atoms, 200 k-points, 1 k-point for the optics, 16 empty bands): 19 s on 4 vCPUs (Intel Xeon).", "Together these used 6.2 vCPU-minutes."]}}